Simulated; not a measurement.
{"formula": "TiRu7O16", "space_group": "Immm", "property": "core-level shift in X-ray photoemission", "of": {"line": "Ti 2p", "reference": "titanium, in space group 194"}, "method": {"name": "r²SCAN without spin–orbit coupling, with a core electron lifted to the Fermi level on one atom in a supercell of 96 atoms, and the valence electrons relaxed (ΔSCF), with collinear spins in the supercells of both the crystal and the reference. Our own script subtracts the reference crystal's result", "program": "VASP 6.6.1", "known_error": "Our only tests on magnets were ten lines of Fe, Co, Ni, NiO, Co₃Sn₂S₂, CuBi₂O₄ and VN (to which r²SCAN gives moments), of which divalent Cu's lay 1.5 eV below the measured one, and the others from 0.7 below to 0.4 above, while in ionic oxides without moments most lines were about 1 eV too high. Those tests allowed no spin in the references, or in crystals without moments."}, "notes": ["A positive shift is a higher binding energy than the reference's. The initial-state part is from the level's depth in the ground state, and the screening part is positive where the hole is screened less well than in the reference. Satellites, vibrations and surfaces are left out.", "The reference was calculated at its measured structure.", "The remaining notes are on the crystal's structure and ground state.", "Without a U, r²SCAN can turn an insulating oxide or halide with moments into a metal.", "r²SCAN can give a metal moments that are too large, or that the real one lacks, and can choose the wrong order."], "caution": "Some of these results are doubtful; see the notes after them.", "structure": {"cell": {"a": 6.401, "b": 6.406, "c": 12.325}, "sites": [["Ti", "2a", 0, 0, 0], ["Ru", "2c", 0.5, 0.5, 0], ["Ru", "4i", 0, 0, 0.2483], ["Ru", "4j", 0.5, 0, 0.126], ["Ru", "4j", 0.5, 0, 0.3744], ["O", "4e", 0.3061, 0, 0], ["O", "4f", 0.1958, 0.5, 0], ["O", "8l", 0, 0.1962, 0.374], ["O", "8l", 0, 0.1973, 0.1222], ["O", "8m", 0.3018, 0, 0.2499]], "relaxed_in": "r²SCAN", "starting_structure": "an ordered model of a disordered alloy, made by putting other elements into a structure from the Materials Project or the Crystallography Open Database and relaxing it with the learned potential PET-OMat"}, "values": {"binding_energy_from_the_fermi_level_eV": 455.66, "binding_energy_shift_eV": 1.86, "initial_state_part_eV": 1.44, "screening_part_eV": 0.42, "counted_from": "the Fermi level", "reference_counted_from": "the Fermi level"}, "ground_state": {"method": "r²SCAN", "program": "our DFT code", "energy_above_hull_meV_per_atom": 22, "magnetic_order": "ferrimagnetic"}, "notes_on_the_results": {"notes": ["The spins were started in the crystal's ferrimagnetic order. The hole changes its atom's valence moment from 0.0 to 1.1 μB. A real line then has satellites, and this is the energy of its best screened part.", "A magnetic oxide or halide that has no gap here may be a false metal, whose orbitals can rearrange throughout the supercell once the hole lowers the symmetry, and so make the hole too cheap. A cell of 48 atoms gives the same cost within 0.1 eV, which shows no sign of such a rearrangement. It doesn't tell whether the real crystal has a gap.", "In the reference, the hole changes its atom's moment from 0.0 to 2.2 μB, which is part of the screening there.", "The level's depth is from the crystal's own cell, and the screening part from two runs of the supercell with the same settings, with the hole and without. There the hole's atom is a species of its own, and the others may have softer PAW files. In the reference, the hole's atom was started with 2 μB, which lasts only with the hole, and the energy with the hole was minimised directly, since mixing can lose that moment. A moment can lower a hole's energy by tenths of an eV, so this shift shouldn't be set beside one that was calculated without spin. No other start or filling of the orbitals was tried. With the hole, the reference's other atoms take moments of up to 0.4 μB, so its energy may depend somewhat on the supercell's size.", "The remaining notes are on the crystal's structure and ground state.", "The ground state leaves out spin–orbit coupling, which is strong on Ru, and can change or remove the moments, and with them the order and any gap."]}, "run_times": {"this_property": ["VASP, r²SCAN ground state with its core levels, 2 runs: 37 s (2 atoms, 6,776 k-points) and 15 min (24 atoms, 360 k-points, spin-polarised) on 16 vCPUs (AMD EPYC).", "VASP, r²SCAN ΔSCF core-level binding energy from a ground state and a core-hole run, 3 runs (spin-polarised): from 47 min (36 atoms, 4×4×4 k-mesh) to 4.1 h (96 atoms, 32 k-points) on 16 vCPUs (AMD EPYC), summing to 6.0 h.", "Together these used 100 vCPU-hours.", "Its runs, timed or not, include those on its reference."]}}